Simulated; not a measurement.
{"material": "amorphous Tb₀.₉Ta₀.₁O₁.₃₇N₀.₁₅ on GaN", "family": "amorphous insulators on GaN and silicon carbide", "design": {"channel": "GaN", "host": "Tb", "guest": "Ta", "share": 0.1, "nitrogen": 0.1}, "what": "one periodic stack of amorphous Tb₀.₉Ta₀.₁O₁.₃₇N₀.₁₅ and GaN(0001), with two interfaces", "formula": "Ga120Ta4Tb37H18N127O64", "method": "Quenched from the melt with the learned potential PET-MAD, and partly relaxed in r²SCAN (our DFT code) with the channel's inner planes held. The barriers use this stack's line-up, HSE06 edges for the channel, and dielectric-dependent PBE0 edges for the vibrating glass. The channel is two mirrored halves, whose backs are capped with hydrogen and face each other across a gap.", "check_against_measurements": {"summary": "Barriers for holes were compared with 18 photoemission values from three groups, mostly of simple oxides on GaN. A change of insulator within one group's values was 0.63 eV off, against 1.03 eV for predicting no change, but among the metal oxides alone it was hardly better than predicting no change. Barriers for electrons failed the same check (1.6 eV off, no better than no change), and oxynitrides, the interface's own dipole and the other properties are unchecked.", "properties": {"barrier for holes": {"bar": "missed, with an error in a change of 0.63 eV, where 0.5 was allowed and predicting no change gives 1.03", "least_change_taken_as_resolved": "0.65 eV"}}, "failed": {"barrier for electrons": "an error in a change of 1.63 eV, against a bar of 0.50 and 1.60 for predicting no change"}}, "known_limit": "Against 12 measured cases on GaN and SiC, ten of this method's conduction edges were within about 0.8 eV, as often high as low. MgO's was about 3 eV too low, and that of an oxide of Al and Ti 1.5 eV too high. So a change in the barrier for electrons between insulators was no better than predicting none. Where our DFT code holds a lanthanide's 4f shell in the core, it uses pslibrary's PAW files with an added f projector. That projector was set by agreement with VASP, so a repeat in VASP isn't wholly independent.", "caveats": ["The learned potential treated Tb as Y. DFT has Tb with its 4f shell in the core, so the edges leave out any 4f levels.", "By our own rule, a cell is partly crystallised if its cations' strongest Bragg peak is over half a perfect crystal's. Glassy ones have 0.15 to 0.4 of it, and some lie between.", "The hybrid's gaps of these glasses can miss those of real films by about 2 eV either way. Silica's is 9.9 eV against a measured 8.9 (Afanas'ev and Stesmans, 2000), and MgO's barriers on GaN are 2.3 eV for holes and 0.1 for electrons, against a measured 1.2 and 2.8 (Supardan and colleagues, 2019)."], "quench_ps": 13.8, "partly_crystallised": false, "strongest_bragg_peak_of_the_cations": 0.435, "barriers_ev": {"electrons": 0.994, "holes": 0.527}, "r2scan_gap_at_one_k_point_ev": 1.757, "largest_force_left_ev_angstrom": 0.029, "structure_from_learned_potential": {"lattice_angstrom": [[9.567, 5.524, 0.0], [-9.567, 5.524, 0.0], [0.0, 0.0, 45.437]], "sites_fractional": [["Ga", 0.0027, 0.5059, 0.6166], ["Ga", 0.1693, 0.8363, 0.6186], ["Ga", 0.0055, 0.0028, 0.6178], ["Ga", 0.1683, 0.3369, 0.6136], ["Ga", 0.3359, 0.6706, 0.6171], ["Ga", 0.3372, 0.171, 0.6168], ["Ga", 0.4941, 0.4984, 0.6185], ["Ga", 0.6734, 0.8374, 0.6166], ["Ga", 0.5049, 0.0037, 0.6185], ["Ga", 0.6686, 0.3361, 0.6173], ["Ga", 0.8245, 0.6608, 0.6183], ["Ga", 0.8382, 0.1731, 0.6168], ["N", 0.1686, 0.6713, 0.6035], ["N", 0.3359, 0.0012, 0.6041], ["N", 0.169, 0.1688, 0.6028], ["N", 0.3336, 0.5042, 0.6024], ["N", 0.5049, 0.838, 0.6036], ["N", 0.5026, 0.3364, 0.6029], ["N", 0.6625, 0.6652, 0.6035], ["N", 0.8403, 0.0071, 0.6035], ["N", 0.6701, 0.1692, 0.6036], ["N", 0.8356, 0.5021, 0.6033], ["N", 0.9979, 0.8304, 0.6048], ["N", 0.0009, 0.3387, 0.6025], ["Ga", 0.1671, 0.6675, 0.5604], ["Ga", 0.3338, 0.9998, 0.5608], ["Ga", 0.1669, 0.1661, 0.5599], ["Ga", 0.3345, 0.5014, 0.5598], ["Ga", 0.5008, 0.8343, 0.5606], ["Ga", 0.5004, 0.334, 0.5604], ["Ga", 0.6659, 0.666, 0.5606], ["Ga", 0.8345, 0.0011, 0.5604], ["Ga", 0.6668, 0.1668, 0.5605], ["Ga", 0.8335, 0.5003, 0.5603], ["Ga", 0.9996, 0.8324, 0.5611], ["Ga", 0.9994, 0.334, 0.5597], ["N", 0.0, 0.5, 0.5463], ["N", 0.1667, 0.8333, 0.5463], ["N", 0.0, 0.0, 0.5463], ["N", 0.1667, 0.3333, 0.5463], ["N", 0.3333, 0.6667, 0.5463], ["N", 0.3333, 0.1667, 0.5463], ["N", 0.5, 0.5, 0.5463], ["N", 0.6667, 0.8333, 0.5463], ["N", 0.5, 0.0, 0.5463], ["N", 0.6667, 0.3333, 0.5463], ["N", 0.8333, 0.6667, 0.5463], ["N", 0.8333, 0.1667, 0.5463], ["Ga", 0.0, 0.5, 0.5032], ["Ga", 0.1667, 0.8333, 0.5032], ["Ga", 0.0, 0.0, 0.5032], ["Ga", 0.1667, 0.3333, 0.5032], ["Ga", 0.3333, 0.6667, 0.5032], ["Ga", 0.3333, 0.1667, 0.5032], ["Ga", 0.5, 0.5, 0.5032], ["Ga", 0.6667, 0.8333, 0.5032], ["Ga", 0.5, 0.0, 0.5032], ["Ga", 0.6667, 0.3333, 0.5032], ["Ga", 0.8333, 0.6667, 0.5032], ["Ga", 0.8333, 0.1667, 0.5032], ["N", 0.1667, 0.6667, 0.4891], ["N", 0.3333, 1.0, 0.4891], ["N", 0.1667, 0.1667, 0.4891], ["N", 0.3333, 0.5, 0.4891], ["N", 0.5, 0.8333, 0.4891], ["N", 0.5, 0.3333, 0.4891], ["N", 0.6667, 0.6667, 0.4891], ["N", 0.8333, 1.0, 0.4891], ["N", 0.6667, 0.1667, 0.4891], ["N", 0.8333, 0.5, 0.4891], ["N", 0.0, 0.8333, 0.4891], ["N", 1.0, 0.3333, 0.4891], ["Ga", 0.1667, 0.6667, 0.446], ["Ga", 0.3333, 1.0, 0.446], ["Ga", 0.1667, 0.1667, 0.446], ["Ga", 0.3333, 0.5, 0.446], ["Ga", 0.5, 0.8333, 0.446], ["Ga", 0.5, 0.3333, 0.446], ["Ga", 0.6667, 0.6667, 0.446], ["Ga", 0.8333, 1.0, 0.446], ["Ga", 0.6667, 0.1667, 0.446], ["Ga", 0.8333, 0.5, 0.446], ["Ga", 0.0, 0.8333, 0.446], ["Ga", 1.0, 0.3333, 0.446], ["N", 0.0, 0.5, 0.4319], ["N", 0.1667, 0.8333, 0.4319], ["N", 0.0, 0.0, 0.4319], ["N", 0.1667, 0.3333, 0.4319], ["N", 0.3333, 0.6667, 0.4319], ["N", 0.3333, 0.1667, 0.4319], ["N", 0.5, 0.5, 0.4319], ["N", 0.6667, 0.8333, 0.4319], ["N", 0.5, 0.0, 0.4319], ["N", 0.6667, 0.3333, 0.4319], ["N", 0.8333, 0.6667, 0.4319], ["N", 0.8333, 0.1667, 0.4319], ["Ga", 0.0, 0.5, 0.3889], ["Ga", 0.1667, 0.8333, 0.3889], ["Ga", 0.0, 0.0, 0.3889], ["Ga", 0.1667, 0.3333, 0.3889], ["Ga", 0.3333, 0.6667, 0.3889], ["Ga", 0.3333, 0.1667, 0.3889], ["Ga", 0.5, 0.5, 0.3889], ["Ga", 0.6667, 0.8333, 0.3889], ["Ga", 0.5, 0.0, 0.3889], ["Ga", 0.6667, 0.3333, 0.3889], ["Ga", 0.8333, 0.6667, 0.3889], ["Ga", 0.8333, 0.1667, 0.3889], ["N", 0.1667, 0.6667, 0.3748], ["N", 0.3333, 1.0, 0.3748], ["N", 0.1667, 0.1667, 0.3748], ["N", 0.3333, 0.5, 0.3748], ["N", 0.5, 0.8333, 0.3748], ["N", 0.5, 0.3333, 0.3748], ["N", 0.6667, 0.6667, 0.3748], ["N", 0.8333, 1.0, 0.3748], ["N", 0.6667, 0.1667, 0.3748], ["N", 0.8333, 0.5, 0.3748], ["N", 0.0, 0.8333, 0.3748], ["N", 1.0, 0.3333, 0.3748], ["H", 0.3333, 1.0, 0.3523], ["H", 0.1667, 0.1667, 0.3523], ["H", 0.3333, 0.5, 0.3523], ["H", 0.5, 0.8333, 0.3523], ["H", 0.6667, 0.6667, 0.3523], ["H", 0.6667, 0.1667, 0.3523], ["H", 0.8333, 0.5, 0.3523], ["H", 0.0, 0.8333, 0.3523], ["H", 1.0, 0.3333, 0.3523], ["Ga", 0.9895, 0.4982, 0.9967], ["Ga", 0.1698, 0.8307, 0.0093], ["Ga", 0.0, 0.9973, 0.0014], ["Ga", 0.1751, 0.3476, 0.9956], ["Ga", 0.3335, 0.6707, 1.0], ["Ga", 0.3074, 0.1475, 0.9971], ["Ga", 0.5055, 0.487, 0.0011], ["Ga", 0.6535, 0.8217, 0.0022], ["Ga", 0.5061, 0.0047, 0.9991], ["Ga", 0.669, 0.3282, 0.9985], ["Ga", 0.8382, 0.6797, 0.9983], ["Ga", 0.8465, 0.1605, 0.9949], ["N", 0.1607, 0.6588, 0.0144], ["N", 0.3357, 0.9997, 0.0145], ["N", 0.1592, 0.1714, 0.0137], ["N", 0.343, 0.5057, 0.0134], ["N", 0.495, 0.8368, 0.0154], ["N", 0.4908, 0.3121, 0.013], ["N", 0.6658, 0.661, 0.015], ["N", 0.8295, 0.9897, 0.0135], ["N", 0.6785, 0.1662, 0.0125], ["N", 0.8278, 0.5038, 0.0127], ["N", 0.0058, 0.8371, 0.0162], ["N", 0.0016, 0.336, 0.0115], ["Ga", 0.1656, 0.6626, 0.058], ["Ga", 0.3366, 0.0031, 0.0579], ["Ga", 0.1665, 0.1686, 0.0568], ["Ga", 0.3345, 0.5001, 0.0565], ["Ga", 0.499, 0.834, 0.0576], ["Ga", 0.4991, 0.3299, 0.0564], ["Ga", 0.6665, 0.6655, 0.0574], ["Ga", 0.8327, 0.9999, 0.0569], ["Ga", 0.6696, 0.1671, 0.0559], ["Ga", 0.8327, 0.5005, 0.0561], ["Ga", 0.9984, 0.8335, 0.059], ["Ga", 0.0001, 0.3331, 0.0551], ["N", 0.0, 0.5, 0.0712], ["N", 0.1667, 0.8333, 0.0712], ["N", 0.0, 0.0, 0.0712], ["N", 0.1667, 0.3333, 0.0712], ["N", 0.3333, 0.6667, 0.0712], ["N", 0.3333, 0.1667, 0.0712], ["N", 0.5, 0.5, 0.0712], ["N", 0.6667, 0.8333, 0.0712], ["N", 0.5, 0.0, 0.0712], ["N", 0.6667, 0.3333, 0.0712], ["N", 0.8333, 0.6667, 0.0712], ["N", 0.8333, 0.1667, 0.0712], ["Ga", 0.0, 0.5, 0.1143], ["Ga", 0.1667, 0.8333, 0.1143], ["Ga", 0.0, 0.0, 0.1143], ["Ga", 0.1667, 0.3333, 0.1143], ["Ga", 0.3333, 0.6667, 0.1143], ["Ga", 0.3333, 0.1667, 0.1143], ["Ga", 0.5, 0.5, 0.1143], ["Ga", 0.6667, 0.8333, 0.1143], ["Ga", 0.5, 0.0, 0.1143], ["Ga", 0.6667, 0.3333, 0.1143], ["Ga", 0.8333, 0.6667, 0.1143], ["Ga", 0.8333, 0.1667, 0.1143], ["N", 0.1667, 0.6667, 0.1284], ["N", 0.3333, 1.0, 0.1284], ["N", 0.1667, 0.1667, 0.1284], ["N", 0.3333, 0.5, 0.1284], ["N", 0.5, 0.8333, 0.1284], ["N", 0.5, 0.3333, 0.1284], ["N", 0.6667, 0.6667, 0.1284], ["N", 0.8333, 1.0, 0.1284], ["N", 0.6667, 0.1667, 0.1284], ["N", 0.8333, 0.5, 0.1284], ["N", 0.0, 0.8333, 0.1284], ["N", 1.0, 0.3333, 0.1284], ["Ga", 0.1667, 0.6667, 0.1715], ["Ga", 0.3333, 1.0, 0.1715], ["Ga", 0.1667, 0.1667, 0.1715], ["Ga", 0.3333, 0.5, 0.1715], ["Ga", 0.5, 0.8333, 0.1715], ["Ga", 0.5, 0.3333, 0.1715], ["Ga", 0.6667, 0.6667, 0.1715], ["Ga", 0.8333, 1.0, 0.1715], ["Ga", 0.6667, 0.1667, 0.1715], ["Ga", 0.8333, 0.5, 0.1715], ["Ga", 0.0, 0.8333, 0.1715], ["Ga", 1.0, 0.3333, 0.1715], ["N", 0.0, 0.5, 0.1856], ["N", 0.1667, 0.8333, 0.1856], ["N", 0.0, 0.0, 0.1856], ["N", 0.1667, 0.3333, 0.1856], ["N", 0.3333, 0.6667, 0.1856], ["N", 0.3333, 0.1667, 0.1856], ["N", 0.5, 0.5, 0.1856], ["N", 0.6667, 0.8333, 0.1856], ["N", 0.5, 0.0, 0.1856], ["N", 0.6667, 0.3333, 0.1856], ["N", 0.8333, 0.6667, 0.1856], ["N", 0.8333, 0.1667, 0.1856], ["Ga", 0.0, 0.5, 0.2286], ["Ga", 0.1667, 0.8333, 0.2286], ["Ga", 0.0, 0.0, 0.2286], ["Ga", 0.1667, 0.3333, 0.2286], ["Ga", 0.3333, 0.6667, 0.2286], ["Ga", 0.3333, 0.1667, 0.2286], ["Ga", 0.5, 0.5, 0.2286], ["Ga", 0.6667, 0.8333, 0.2286], ["Ga", 0.5, 0.0, 0.2286], ["Ga", 0.6667, 0.3333, 0.2286], ["Ga", 0.8333, 0.6667, 0.2286], ["Ga", 0.8333, 0.1667, 0.2286], ["N", 0.1667, 0.6667, 0.2427], ["N", 0.3333, 1.0, 0.2427], ["N", 0.1667, 0.1667, 0.2427], ["N", 0.3333, 0.5, 0.2427], ["N", 0.5, 0.8333, 0.2427], ["N", 0.5, 0.3333, 0.2427], ["N", 0.6667, 0.6667, 0.2427], ["N", 0.8333, 1.0, 0.2427], ["N", 0.6667, 0.1667, 0.2427], ["N", 0.8333, 0.5, 0.2427], ["N", 0.0, 0.8333, 0.2427], ["N", 1.0, 0.3333, 0.2427], ["H", 0.3333, 1.0, 0.2652], ["H", 0.1667, 0.1667, 0.2652], ["H", 0.3333, 0.5, 0.2652], ["H", 0.5, 0.8333, 0.2652], ["H", 0.6667, 0.6667, 0.2652], ["H", 0.6667, 0.1667, 0.2652], ["H", 0.8333, 0.5, 0.2652], ["H", 0.0, 0.8333, 0.2652], ["H", 1.0, 0.3333, 0.2652], ["O", 0.3455, 0.697, 0.7795], ["Tb", 0.7561, 0.4206, 0.8694], ["O", 0.2079, 0.9664, 0.859], ["O", 0.0139, 0.9962, 0.6584], ["O", 0.2196, 0.0636, 0.7878], ["Tb", 0.7181, 0.7055, 0.8686], ["O", 0.3312, 0.1691, 0.657], ["O", 0.5083, 0.0319, 0.9586], ["O", 0.4184, 0.3985, 0.718], ["Tb", 0.141, 0.5583, 0.8], ["O", 0.0241, 0.2142, 0.7073], ["O", 0.525, 0.7168, 0.7252], ["Tb", 0.1973, 0.6871, 0.6904], ["O", 0.7001, 0.8575, 0.6567], ["Tb", 0.1832, 0.2479, 0.803], ["N", 0.5651, 0.3626, 0.8987], ["N", 0.0358, 0.7038, 0.7195], ["Ta", 0.6486, 0.1842, 0.7966], ["Tb", 0.4625, 0.2162, 0.9391], ["O", 0.1844, 0.4304, 0.8321], ["O", 0.1685, 0.8363, 0.6607], ["O", 0.3396, 0.6887, 0.657], ["Tb", 0.9743, 0.3105, 0.8556], ["O", 0.4486, 0.0537, 0.7691], ["Tb", 0.6845, 0.1931, 0.6878], ["O", 0.5522, 0.6114, 0.7822], ["O", 0.8911, 0.8813, 0.7171], ["Tb", 0.4196, 0.8605, 0.9257], ["O", 0.0929, 0.3567, 0.8963], ["Tb", 0.7084, 0.7364, 0.7488], ["O", 0.507, 0.5949, 0.8456], ["O", 0.9956, 0.5264, 0.8463], ["Tb", 0.2615, 0.2718, 0.6868], ["O", 0.3496, 0.3006, 0.8374], ["Tb", 0.5996, 0.0143, 0.8627], ["O", 0.3459, 0.6142, 0.9029], ["O", 0.8931, 0.8003, 0.7797], ["Tb", 0.0985, 0.1986, 0.9308], ["O", 0.1469, 0.7602, 0.8136], ["O", 0.8191, 0.2427, 0.8166], ["N", 0.8755, 0.1228, 0.9541], ["Tb", 0.9661, 0.7972, 0.6813], ["O", 0.5568, 0.9866, 0.8085], ["Ta", 0.0659, 0.0163, 0.8678], ["O", 0.464, 0.0633, 0.9018], ["Tb", 0.7734, 0.8832, 0.9352], ["O", 0.7221, 0.1625, 0.7602], ["Tb", 0.5228, 0.8153, 0.683], ["Tb", 0.724, 0.165, 0.9302], ["Tb", 0.7422, 0.5432, 0.9348], ["O", 0.6955, 0.885, 0.8448], ["O", 0.7308, 0.5492, 0.8356], ["N", 0.2257, 0.0811, 0.9572], ["Tb", 0.1688, 0.7392, 0.8654], ["O", 0.3184, 0.6895, 0.9598], ["O", 0.9717, 0.5197, 0.9569], ["Ta", 0.036, 0.3671, 0.6808], ["O", 0.6392, 0.9536, 0.9082], ["O", 0.3826, 0.8303, 0.8502], ["Tb", 0.3483, 0.0261, 0.6867], ["O", 0.796, 0.636, 0.6589], ["O", 0.6782, 0.3187, 0.9567], ["O", 0.8912, 0.3783, 0.7137], ["O", 0.5272, 0.2202, 0.7084], ["O", 0.6485, 0.6734, 0.9136], ["Tb", 0.6061, 0.455, 0.685], ["Tb", 0.4216, 0.2256, 0.7504], ["O", 0.0125, 0.1248, 0.8414], ["Tb", 0.3152, 0.4442, 0.8704], ["O", 0.1311, 0.3969, 0.7702], ["O", 0.3759, 0.8625, 0.7109], ["O", 0.5429, 0.1779, 0.8364], ["Tb", 0.4491, 0.584, 0.9417], ["O", 0.0243, 0.5086, 0.6589], ["Tb", 0.5298, 0.4466, 0.8113], ["O", 0.6762, 0.3401, 0.6574], ["Ta", 0.8984, 0.538, 0.7351], ["O", 0.3598, 0.3535, 0.7759], ["Tb", 0.4078, 0.1873, 0.8708], ["N", 0.2138, 0.393, 0.9552], ["O", 0.864, 0.2036, 0.6597], ["Tb", 0.0685, 0.963, 0.7521], ["N", 0.8744, 0.7587, 0.9597], ["Tb", 0.8543, 0.9549, 0.8092], ["O", 0.2127, 0.1903, 0.8878], ["O", 0.8613, 0.6116, 0.8938], ["Tb", 0.9234, 0.6745, 0.812], ["Tb", 0.5103, 0.7546, 0.8143], ["O", 0.7396, 0.5528, 0.7275], ["O", 0.7793, 0.2333, 0.8825], ["Tb", 0.3594, 0.5232, 0.7496], ["Tb", 0.1397, 0.5276, 0.9309], ["O", 0.6853, 0.0104, 0.7096], ["O", 0.9437, 0.5353, 0.775], ["N", 0.9717, 0.9493, 0.9037], ["O", 0.6855, 0.8855, 0.777], ["Tb", 0.862, 0.0167, 0.6852], ["O", 0.1882, 0.7646, 0.9131], ["O", 0.9329, 0.848, 0.8422], ["O", 0.9947, 0.0984, 0.7734], ["O", 0.1828, 0.4895, 0.7061], ["Tb", 0.0764, 0.8622, 0.9353], ["Tb", 0.5366, 0.9266, 0.7507], ["O", 0.5952, 0.7851, 0.9635], ["O", 0.459, 0.4696, 0.658], ["O", 0.6111, 0.3287, 0.7838], ["O", 0.5306, 0.4582, 0.9609], ["Tb", 0.9414, 0.2366, 0.7509], ["Tb", 0.3296, 0.9653, 0.8107], ["O", 0.1506, 0.3374, 0.6548], ["O", 0.2304, 0.0874, 0.7183], ["O", 0.5204, 0.0163, 0.6596]]}, "structure_after_r2scan": {"lattice_angstrom": [[9.567, 5.524, 0.0], [-9.567, 5.524, 0.0], [0.0, 0.0, 45.437]], "sites_fractional": [["Ga", 0.002, 0.5049, 0.6167], ["Ga", 0.1679, 0.8346, 0.6186], ["Ga", 0.0051, 0.0018, 0.6179], ["Ga", 0.1672, 0.336, 0.6136], ["Ga", 0.3347, 0.6692, 0.617], ["Ga", 0.3368, 0.1711, 0.6168], ["Ga", 0.4934, 0.4979, 0.6186], ["Ga", 0.6728, 0.8362, 0.6166], ["Ga", 0.5042, 0.0027, 0.6187], ["Ga", 0.6679, 0.3346, 0.6173], ["Ga", 0.823, 0.6587, 0.6181], ["Ga", 0.8373, 0.1725, 0.617], ["N", 0.1678, 0.6703, 0.6033], ["N", 0.335, 0.0006, 0.6044], ["N", 0.1684, 0.1682, 0.6027], ["N", 0.3328, 0.5031, 0.6024], ["N", 0.5042, 0.837, 0.6037], ["N", 0.5025, 0.3362, 0.6029], ["N", 0.662, 0.6644, 0.6033], ["N", 0.8401, 0.0066, 0.6036], ["N", 0.6692, 0.1678, 0.6036], ["N", 0.835, 0.5007, 0.6032], ["N", 0.9969, 0.8292, 0.6048], ["N", 0.0001, 0.3379, 0.6024], ["Ga", 0.1669, 0.6674, 0.5604], ["Ga", 0.3337, 0.9998, 0.561], ["Ga", 0.1668, 0.1662, 0.56], ["Ga", 0.3345, 0.5013, 0.5599], ["Ga", 0.5007, 0.8343, 0.5607], ["Ga", 0.5005, 0.3342, 0.5604], ["Ga", 0.6657, 0.6658, 0.5606], ["Ga", 0.8346, 0.0012, 0.5605], ["Ga", 0.6667, 0.1666, 0.5606], ["Ga", 0.8335, 0.5002, 0.5604], ["Ga", 0.9994, 0.8322, 0.5612], ["Ga", 0.9993, 0.3339, 0.5597], ["N", 0.0, 0.5, 0.5463], ["N", 0.1667, 0.8333, 0.5463], ["N", 0.0, 0.0, 0.5463], ["N", 0.1667, 0.3333, 0.5463], ["N", 0.3333, 0.6667, 0.5463], ["N", 0.3333, 0.1667, 0.5463], ["N", 0.5, 0.5, 0.5463], ["N", 0.6667, 0.8333, 0.5463], ["N", 0.5, 0.0, 0.5463], ["N", 0.6667, 0.3333, 0.5463], ["N", 0.8333, 0.6667, 0.5463], ["N", 0.8333, 0.1667, 0.5463], ["Ga", 0.0, 0.5, 0.5032], ["Ga", 0.1667, 0.8333, 0.5032], ["Ga", 0.0, 0.0, 0.5032], ["Ga", 0.1667, 0.3333, 0.5032], ["Ga", 0.3333, 0.6667, 0.5032], ["Ga", 0.3333, 0.1667, 0.5032], ["Ga", 0.5, 0.5, 0.5032], ["Ga", 0.6667, 0.8333, 0.5032], ["Ga", 0.5, 0.0, 0.5032], ["Ga", 0.6667, 0.3333, 0.5032], ["Ga", 0.8333, 0.6667, 0.5032], ["Ga", 0.8333, 0.1667, 0.5032], ["N", 0.1667, 0.6667, 0.4891], ["N", 0.3333, 1.0, 0.4891], ["N", 0.1667, 0.1667, 0.4891], ["N", 0.3333, 0.5, 0.4891], ["N", 0.5, 0.8333, 0.4891], ["N", 0.5, 0.3333, 0.4891], ["N", 0.6667, 0.6667, 0.4891], ["N", 0.8333, 1.0, 0.4891], ["N", 0.6667, 0.1667, 0.4891], ["N", 0.8333, 0.5, 0.4891], ["N", 0.0, 0.8333, 0.4891], ["N", 1.0, 0.3333, 0.4891], ["Ga", 0.1667, 0.6667, 0.446], ["Ga", 0.3333, 1.0, 0.446], ["Ga", 0.1667, 0.1667, 0.446], ["Ga", 0.3333, 0.5, 0.446], ["Ga", 0.5, 0.8333, 0.446], ["Ga", 0.5, 0.3333, 0.446], ["Ga", 0.6667, 0.6667, 0.446], ["Ga", 0.8333, 1.0, 0.446], ["Ga", 0.6667, 0.1667, 0.446], ["Ga", 0.8333, 0.5, 0.446], ["Ga", 0.0, 0.8333, 0.446], ["Ga", 1.0, 0.3333, 0.446], ["N", 0.0, 0.5, 0.4319], ["N", 0.1667, 0.8333, 0.4319], ["N", 0.0, 0.0, 0.4319], ["N", 0.1667, 0.3333, 0.4319], ["N", 0.3333, 0.6667, 0.4319], ["N", 0.3333, 0.1667, 0.4319], ["N", 0.5, 0.5, 0.4319], ["N", 0.6667, 0.8333, 0.4319], ["N", 0.5, 0.0, 0.4319], ["N", 0.6667, 0.3333, 0.4319], ["N", 0.8333, 0.6667, 0.4319], ["N", 0.8333, 0.1667, 0.4319], ["Ga", 0.0, 0.5, 0.3889], ["Ga", 0.1667, 0.8333, 0.3889], ["Ga", 0.0, 0.0, 0.3889], ["Ga", 0.1667, 0.3333, 0.3889], ["Ga", 0.3333, 0.6667, 0.3889], ["Ga", 0.3333, 0.1667, 0.3889], ["Ga", 0.5, 0.5, 0.3889], ["Ga", 0.6667, 0.8333, 0.3889], ["Ga", 0.5, 0.0, 0.3889], ["Ga", 0.6667, 0.3333, 0.3889], ["Ga", 0.8333, 0.6667, 0.3889], ["Ga", 0.8333, 0.1667, 0.3889], ["N", 0.1667, 0.6667, 0.3748], ["N", 0.3333, 1.0, 0.3748], ["N", 0.1667, 0.1667, 0.3748], ["N", 0.3333, 0.5, 0.3748], ["N", 0.5, 0.8333, 0.3748], ["N", 0.5, 0.3333, 0.3748], ["N", 0.6667, 0.6667, 0.3748], ["N", 0.8333, 1.0, 0.3748], ["N", 0.6667, 0.1667, 0.3748], ["N", 0.8333, 0.5, 0.3748], ["N", 0.0, 0.8333, 0.3748], ["N", 1.0, 0.3333, 0.3748], ["H", 0.3333, 1.0, 0.3523], ["H", 0.1667, 0.1667, 0.3523], ["H", 0.3333, 0.5, 0.3523], ["H", 0.5, 0.8333, 0.3523], ["H", 0.6667, 0.6667, 0.3523], ["H", 0.6667, 0.1667, 0.3523], ["H", 0.8333, 0.5, 0.3523], ["H", 0.0, 0.8333, 0.3523], ["H", 1.0, 0.3333, 0.3523], ["Ga", 0.9887, 0.4998, 0.9975], ["Ga", 0.1691, 0.8312, 0.0087], ["Ga", 0.999, 0.9958, 0.0006], ["Ga", 0.1736, 0.3471, 0.9959], ["Ga", 0.3325, 0.6706, 0.0004], ["Ga", 0.3047, 0.1464, 0.9975], ["Ga", 0.5043, 0.4869, 0.0016], ["Ga", 0.6527, 0.822, 0.0024], ["Ga", 0.505, 0.0045, 0.9995], ["Ga", 0.6675, 0.3277, 0.9992], ["Ga", 0.8376, 0.6806, 0.9992], ["Ga", 0.8453, 0.1606, 0.9955], ["N", 0.1603, 0.6598, 0.0147], ["N", 0.3352, 0.9998, 0.0146], ["N", 0.1573, 0.1707, 0.0139], ["N", 0.3423, 0.5058, 0.0135], ["N", 0.4942, 0.8367, 0.0156], ["N", 0.4897, 0.3118, 0.0133], ["N", 0.6645, 0.6612, 0.0153], ["N", 0.8289, 0.9894, 0.0136], ["N", 0.6775, 0.1662, 0.0129], ["N", 0.8261, 0.5036, 0.0132], ["N", 0.0058, 0.8372, 0.0165], ["N", 0.0005, 0.3368, 0.0118], ["Ga", 0.1655, 0.6632, 0.0579], ["Ga", 0.3363, 0.0028, 0.0578], ["Ga", 0.1659, 0.1684, 0.0566], ["Ga", 0.3343, 0.5002, 0.0565], ["Ga", 0.4989, 0.8341, 0.0577], ["Ga", 0.4987, 0.3295, 0.0565], ["Ga", 0.6663, 0.6656, 0.0575], ["Ga", 0.8328, 0.9997, 0.0567], ["Ga", 0.6695, 0.167, 0.056], ["Ga", 0.8323, 0.5005, 0.0563], ["Ga", 0.9988, 0.8338, 0.0589], ["Ga", 0.0, 0.3333, 0.0552], ["N", 0.0, 0.5, 0.0712], ["N", 0.1667, 0.8333, 0.0712], ["N", 0.0, 0.0, 0.0712], ["N", 0.1667, 0.3333, 0.0712], ["N", 0.3333, 0.6667, 0.0712], ["N", 0.3333, 0.1667, 0.0712], ["N", 0.5, 0.5, 0.0712], ["N", 0.6667, 0.8333, 0.0712], ["N", 0.5, 0.0, 0.0712], ["N", 0.6667, 0.3333, 0.0712], ["N", 0.8333, 0.6667, 0.0712], ["N", 0.8333, 0.1667, 0.0712], ["Ga", 0.0, 0.5, 0.1143], ["Ga", 0.1667, 0.8333, 0.1143], ["Ga", 0.0, 0.0, 0.1143], ["Ga", 0.1667, 0.3333, 0.1143], ["Ga", 0.3333, 0.6667, 0.1143], ["Ga", 0.3333, 0.1667, 0.1143], ["Ga", 0.5, 0.5, 0.1143], ["Ga", 0.6667, 0.8333, 0.1143], ["Ga", 0.5, 0.0, 0.1143], ["Ga", 0.6667, 0.3333, 0.1143], ["Ga", 0.8333, 0.6667, 0.1143], ["Ga", 0.8333, 0.1667, 0.1143], ["N", 0.1667, 0.6667, 0.1284], ["N", 0.3333, 1.0, 0.1284], ["N", 0.1667, 0.1667, 0.1284], ["N", 0.3333, 0.5, 0.1284], ["N", 0.5, 0.8333, 0.1284], ["N", 0.5, 0.3333, 0.1284], ["N", 0.6667, 0.6667, 0.1284], ["N", 0.8333, 1.0, 0.1284], ["N", 0.6667, 0.1667, 0.1284], ["N", 0.8333, 0.5, 0.1284], ["N", 0.0, 0.8333, 0.1284], ["N", 1.0, 0.3333, 0.1284], ["Ga", 0.1667, 0.6667, 0.1715], ["Ga", 0.3333, 1.0, 0.1715], ["Ga", 0.1667, 0.1667, 0.1715], ["Ga", 0.3333, 0.5, 0.1715], ["Ga", 0.5, 0.8333, 0.1715], ["Ga", 0.5, 0.3333, 0.1715], ["Ga", 0.6667, 0.6667, 0.1715], ["Ga", 0.8333, 1.0, 0.1715], ["Ga", 0.6667, 0.1667, 0.1715], ["Ga", 0.8333, 0.5, 0.1715], ["Ga", 0.0, 0.8333, 0.1715], ["Ga", 1.0, 0.3333, 0.1715], ["N", 0.0, 0.5, 0.1856], ["N", 0.1667, 0.8333, 0.1856], ["N", 0.0, 0.0, 0.1856], ["N", 0.1667, 0.3333, 0.1856], ["N", 0.3333, 0.6667, 0.1856], ["N", 0.3333, 0.1667, 0.1856], ["N", 0.5, 0.5, 0.1856], ["N", 0.6667, 0.8333, 0.1856], ["N", 0.5, 0.0, 0.1856], ["N", 0.6667, 0.3333, 0.1856], ["N", 0.8333, 0.6667, 0.1856], ["N", 0.8333, 0.1667, 0.1856], ["Ga", 0.0, 0.5, 0.2286], ["Ga", 0.1667, 0.8333, 0.2286], ["Ga", 0.0, 0.0, 0.2286], ["Ga", 0.1667, 0.3333, 0.2286], ["Ga", 0.3333, 0.6667, 0.2286], ["Ga", 0.3333, 0.1667, 0.2286], ["Ga", 0.5, 0.5, 0.2286], ["Ga", 0.6667, 0.8333, 0.2286], ["Ga", 0.5, 0.0, 0.2286], ["Ga", 0.6667, 0.3333, 0.2286], ["Ga", 0.8333, 0.6667, 0.2286], ["Ga", 0.8333, 0.1667, 0.2286], ["N", 0.1667, 0.6667, 0.2427], ["N", 0.3333, 1.0, 0.2427], ["N", 0.1667, 0.1667, 0.2427], ["N", 0.3333, 0.5, 0.2427], ["N", 0.5, 0.8333, 0.2427], ["N", 0.5, 0.3333, 0.2427], ["N", 0.6667, 0.6667, 0.2427], ["N", 0.8333, 1.0, 0.2427], ["N", 0.6667, 0.1667, 0.2427], ["N", 0.8333, 0.5, 0.2427], ["N", 0.0, 0.8333, 0.2427], ["N", 1.0, 0.3333, 0.2427], ["H", 0.3333, 1.0, 0.2652], ["H", 0.1667, 0.1667, 0.2652], ["H", 0.3333, 0.5, 0.2652], ["H", 0.5, 0.8333, 0.2652], ["H", 0.6667, 0.6667, 0.2652], ["H", 0.6667, 0.1667, 0.2652], ["H", 0.8333, 0.5, 0.2652], ["H", 0.0, 0.8333, 0.2652], ["H", 1.0, 0.3333, 0.2652], ["O", 0.34, 0.697, 0.7791], ["Tb", 0.7553, 0.4245, 0.871], ["O", 0.2018, 0.961, 0.8603], ["O", 0.0161, 0.9957, 0.6584], ["O", 0.2177, 0.0642, 0.7878], ["Tb", 0.7116, 0.7076, 0.8688], ["O", 0.3333, 0.1735, 0.6569], ["O", 0.5083, 0.0305, 0.959], ["O", 0.4173, 0.3988, 0.7182], ["Tb", 0.1356, 0.5571, 0.8002], ["O", 0.022, 0.2137, 0.7071], ["O", 0.5192, 0.7149, 0.7254], ["Tb", 0.1956, 0.6857, 0.691], ["O", 0.6998, 0.8547, 0.6564], ["Tb", 0.1773, 0.2464, 0.803], ["N", 0.5602, 0.3634, 0.8994], ["N", 0.0321, 0.7012, 0.7205], ["Ta", 0.6409, 0.178, 0.7961], ["Tb", 0.4595, 0.2151, 0.9396], ["O", 0.1809, 0.4308, 0.8323], ["O", 0.1663, 0.8336, 0.6605], ["O", 0.336, 0.6858, 0.6568], ["Tb", 0.9672, 0.3065, 0.8555], ["O", 0.4471, 0.0554, 0.7697], ["Tb", 0.6821, 0.1894, 0.6888], ["O", 0.5456, 0.6088, 0.7826], ["O", 0.8875, 0.8779, 0.7171], ["Tb", 0.4176, 0.858, 0.9256], ["O", 0.0852, 0.3534, 0.8969], ["Tb", 0.7033, 0.7322, 0.7488], ["O", 0.5012, 0.5923, 0.8462], ["O", 0.9882, 0.5215, 0.8459], ["Tb", 0.2587, 0.2728, 0.6871], ["O", 0.3428, 0.297, 0.8376], ["Tb", 0.5981, 0.0153, 0.8622], ["O", 0.3411, 0.6129, 0.9031], ["O", 0.8869, 0.7983, 0.7803], ["Tb", 0.0937, 0.1978, 0.931], ["O", 0.1415, 0.7588, 0.8143], ["O", 0.8072, 0.2228, 0.8172], ["N", 0.8725, 0.1236, 0.9547], ["Tb", 0.9622, 0.7931, 0.6813], ["O", 0.5484, 0.9796, 0.8079], ["Ta", 0.0608, 0.0124, 0.868], ["O", 0.462, 0.0626, 0.9026], ["Tb", 0.7716, 0.8847, 0.9356], ["O", 0.7169, 0.1622, 0.7595], ["Tb", 0.521, 0.8119, 0.683], ["Tb", 0.7194, 0.164, 0.9304], ["Tb", 0.7409, 0.5436, 0.9364], ["O", 0.69, 0.8824, 0.845], ["O", 0.7258, 0.5497, 0.8373], ["N", 0.2215, 0.0759, 0.9581], ["Tb", 0.1645, 0.7349, 0.866], ["O", 0.3153, 0.687, 0.9604], ["O", 0.9724, 0.5295, 0.9581], ["Ta", 0.0326, 0.366, 0.6805], ["O", 0.6379, 0.9528, 0.9079], ["O", 0.379, 0.8283, 0.851], ["Tb", 0.3445, 0.0252, 0.6865], ["O", 0.7924, 0.6316, 0.6585], ["O", 0.6764, 0.3187, 0.9577], ["O", 0.8892, 0.3773, 0.7131], ["O", 0.5234, 0.2197, 0.7083], ["O", 0.6466, 0.6722, 0.9144], ["Tb", 0.6033, 0.4495, 0.6851], ["Tb", 0.4176, 0.2254, 0.7507], ["O", 0.0089, 0.1233, 0.842], ["Tb", 0.3089, 0.4401, 0.8708], ["O", 0.1251, 0.3928, 0.7706], ["O", 0.3744, 0.8632, 0.7111], ["O", 0.5305, 0.1682, 0.8359], ["Tb", 0.4461, 0.583, 0.9419], ["O", 0.0212, 0.5077, 0.6586], ["Tb", 0.5252, 0.4444, 0.812], ["O", 0.6739, 0.3346, 0.6571], ["Ta", 0.8939, 0.5338, 0.7354], ["O", 0.3563, 0.3536, 0.7762], ["Tb", 0.4034, 0.1854, 0.8715], ["N", 0.2098, 0.3913, 0.9556], ["O", 0.8618, 0.2017, 0.6594], ["Tb", 0.0654, 0.9577, 0.7524], ["N", 0.8719, 0.7617, 0.9609], ["Tb", 0.8504, 0.9536, 0.8093], ["O", 0.2073, 0.1869, 0.8881], ["O", 0.868, 0.612, 0.8961], ["Tb", 0.917, 0.6703, 0.8124], ["Tb", 0.5044, 0.7513, 0.8143], ["O", 0.7357, 0.549, 0.7277], ["O", 0.7731, 0.2329, 0.8827], ["Tb", 0.3538, 0.5212, 0.7497], ["Tb", 0.1348, 0.527, 0.9312], ["O", 0.6838, 0.0062, 0.7101], ["O", 0.9376, 0.5312, 0.7753], ["N", 0.9655, 0.9446, 0.9035], ["O", 0.6795, 0.881, 0.7772], ["Tb", 0.8614, 0.0149, 0.6853], ["O", 0.1865, 0.7617, 0.9139], ["O", 0.9276, 0.8457, 0.8424], ["O", 0.9913, 0.0945, 0.773], ["O", 0.1806, 0.4861, 0.7061], ["Tb", 0.0712, 0.858, 0.9349], ["Tb", 0.5291, 0.9206, 0.7511], ["O", 0.5916, 0.7841, 0.9639], ["O", 0.4582, 0.472, 0.6581], ["O", 0.6096, 0.3284, 0.7846], ["O", 0.527, 0.4568, 0.9617], ["Tb", 0.9365, 0.2321, 0.7505], ["Tb", 0.326, 0.965, 0.8116], ["O", 0.1472, 0.3363, 0.6544], ["O", 0.2273, 0.0867, 0.7182], ["O", 0.5191, 0.0135, 0.6598]]}, "definitions": "The barrier for holes is the channel's valence edge less the insulator's, and that for electrons is the insulator's conduction edge less the channel's. By our own rule, the glass's valence edge passes over one filled level for every 20 anions, which in oxides usually puts it 0.2 to 0.7 eV under the highest, and with nitrogen can put it further. Its conduction edge passes over up to as many empty levels that are spread over fewer than ten atoms.", "run_times": ["r²SCAN and HSE06 on the channel's crystal in our DFT code (4 atoms): 11 s on 16 vCPUs (Intel Xeon).", "melt, quench and vibrations of the glass with PET-MAD, 6 runs (101 atoms): 936 to 1,481 s each on 4 vCPUs (AMD EPYC, Intel Xeon).", "r²SCAN relaxation of the glass in our DFT code, 6 runs (101 atoms): 205 to 539 s each on 16 vCPUs (AMD EPYC, Intel Xeon).", "levels of the glass in our DFT code, once with HSE06 and twice with dielectric-dependent PBE0, 6 runs (101 atoms): 246 to 624 s each on 16 vCPUs (AMD EPYC, Intel Xeon).", "melt and quench of the insulator on the channel with PET-MAD, 10 runs (280 atoms): 684 to 1,571 s each on 16 vCPUs (AMD EPYC, Intel Xeon).", "r²SCAN relaxation of the stack in our DFT code, 10 runs (370 atoms): 398 to 1,507 s each on 16 vCPUs (AMD EPYC, Intel Xeon)."]}